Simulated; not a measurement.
{"formula": "P4O6Se", "space_group": "P2_1/c", "property": "electric field gradients and quadrupole couplings", "method": {"name": "r²SCAN+rVV10", "program": "dft", "known_error": "In our tests on 74 crystals, 83 quadrupole couplings of various elements lay typically 10% from the measured ones, and within 25% four times in five, though small ones can be far off."}, "notes": ["The gradients are for atoms at rest. Vzz is the tensor's principal value of largest size. A coupling is the size of eQVzz/h, for the isotope's tabulated quadrupole moment Q (Stone, IAEA, INDC(NDS)-0833, 2021). A site's number counts its element's sites in the structure's order.", "The remaining notes are on the crystal's structure and ground state.", "In a crystal of molecules, the gap in r²SCAN+rVV10 was typically 35 to 45% narrower than by G₀W₀ in our tests."], "values": {"sites": {"P1": {"Vzz_1e21_V_per_m2": -16.9, "asymmetry": 0.11}, "P2": {"Vzz_1e21_V_per_m2": -16.7, "asymmetry": 0.11}, "P3": {"Vzz_1e21_V_per_m2": -7.41, "asymmetry": 0.06}, "P4": {"Vzz_1e21_V_per_m2": -16.9, "asymmetry": 0.09}, "O1": {"Vzz_1e21_V_per_m2": 11.8, "asymmetry": 0.42, "Vzz_axis": "at 26° to its shortest bond (to P)", "isotope": "17O", "quadrupole_coupling_size_MHz": 7.32, "highest_NQR_line_MHz": 2.13}, "O2": {"Vzz_1e21_V_per_m2": 12.6, "asymmetry": 0.49, "Vzz_axis": "at 27° to its shortest bond (to P)", "isotope": "17O", "quadrupole_coupling_size_MHz": 7.81, "highest_NQR_line_MHz": 2.25}, "O3": {"Vzz_1e21_V_per_m2": 12.3, "asymmetry": 0.34, "Vzz_axis": "at 25° to its shortest bond (to P)", "isotope": "17O", "quadrupole_coupling_size_MHz": 7.62, "highest_NQR_line_MHz": 2.24}, "O4": {"Vzz_1e21_V_per_m2": 12.9, "asymmetry": 0.51, "Vzz_axis": "at 28° to its shortest bond (to P)", "isotope": "17O", "quadrupole_coupling_size_MHz": 8.0, "highest_NQR_line_MHz": 2.3}, "O5": {"Vzz_1e21_V_per_m2": 12.2, "asymmetry": 0.39, "Vzz_axis": "at 26° to its shortest bond (to P)", "isotope": "17O", "quadrupole_coupling_size_MHz": 7.57, "highest_NQR_line_MHz": 2.21}, "O6": {"Vzz_1e21_V_per_m2": 12.8, "asymmetry": 0.49, "Vzz_axis": "at 27° to its shortest bond (to P)", "isotope": "17O", "quadrupole_coupling_size_MHz": 7.92, "highest_NQR_line_MHz": 2.28}, "Se": {"Vzz_1e21_V_per_m2": 47.1, "asymmetry": 0.05}}}, "structure": {"cell": {"a": 10.147, "b": 6.356, "c": 11.51, "beta": 108.77}, "sites": [["P", "4e", 0.0552, 0.2333, 0.4527], ["P", "4e", 0.1575, 0.0415, 0.7747], ["P", "4e", 0.2923, 0.5169, 0.5356], ["P", "4e", 0.3271, 0.1179, 0.4246], ["O", "4e", 0.0337, 0.1395, 0.8223], ["O", "4e", 0.153, 0.0844, 0.0482], ["O", "4e", 0.1782, 0.0696, 0.4496], ["O", "4e", 0.2402, 0.6054, 0.3976], ["O", "4e", 0.2652, 0.2387, 0.7987], ["O", "4e", 0.3829, 0.1841, 0.0263], ["Se", "4e", 0.3913, 0.7265, 0.6704]], "relaxed_in": "r²SCAN+rVV10", "starting_structure": "a calculated one from the Materials Project"}, "ground_state": {"method": "r²SCAN+rVV10", "program": "dft", "energy_above_hull_meV_per_atom": 149, "magnetic_order": "none"}, "notes_on_the_results": {"notes": ["By Löwdin's projections, O2's p orbital along the axis of Vzz holds 1.45 electrons, and the two across it 1.79 each on average; O4's p orbital along the axis of Vzz holds 1.44 electrons, and the two across it 1.79 each on average; O6's p orbital along the axis of Vzz holds 1.44 electrons, and the two across it 1.79 each on average. These counts move charge from anions to cations, so they compare only between sites with like neighbours, and to about 0.03 electron. In our tests such counts followed large changes of a gradient, but not always those of about 10%."]}, "run_times": {"this_property": ["r²SCAN+rVV10 single point with electric field gradients (44 atoms, 60 k-points): 36 s on 16 vCPUs (Intel Xeon).", "r²SCAN+rVV10 single point (44 atoms, 60 k-points): 40 s on 16 vCPUs (Intel Xeon).", "Together these used 20 vCPU-minutes."]}}